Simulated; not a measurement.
{"material": "amorphous SiO₂/largely crystalline HfO₂ with an oxide layer of 50% Dy and 50% Nd", "family": "dipole layers between amorphous silica and largely crystalline hafnia", "design": {"dopant": "Dy", "codopant": "Nd", "share": 50}, "added_cations_1e14_per_cm2": {"Dy": 3.63, "Nd": 3.63}, "method": "Learned potentials made this structure. NEP89 quenched the two films, and PET-MAD relaxed them, and then, with every mass set to 25 u, melted the middle of the stack at 5000 K, held it at 3200 K for 4.5 ps, cooled it to 1400 K in 9 ps and then to 100 K, and relaxed it. r²SCAN in our DFT code at 500 eV (PAW, Γ point, dipole correction) then relaxed it for up to 12 steps, towards 0.12 eV/Å. Atoms tagged 0 stayed where the potentials put them, and those tagged 2 moved as one body. The undoped stacks' and crystalline oxides' values were calculated beforehand in our DFT code, with the same PAW files. A threshold shift is the vacuum step of a blank, which is the same stack with a layer of HfO₂, less this stack's. The learned potential is poor for open 4f shells, so it melted Y in place of Dy, and only the DFT relaxation tells the two apart. There Dy is trivalent, with its 4f electrons held in the core, so their levels are left out of the gap. The learned potential is poor for open 4f shells, so it melted La in place of Nd, and only the DFT relaxation tells the two apart. There Nd is trivalent, with its 4f electrons held in the core, so their levels are left out of the gap.", "check_against_measurements": "This method missed its check: for six elements, differences between mean shifts were 0.32 V off, where 0.25 was allowed and predicting no change gives 0.44. That supports a large change's direction, and not its size. The other quantities are unchecked. Measured with Dy alone, in other stacks: about −0.25 V from a 1 nm cap, of which an unknown share reached the interface (Van Elshocht et al., Journal of Vacuum Science and Technology B 27, 209, 2009). No measured shift was compared for Nd.", "limits": "There is no silicon channel, gate metal or fixed charge, and the layer was put at the interface by hand. The potentials have no explicit long-range electrostatics. PET-MAD's energies favour large dipoles more than r²SCAN's do, so it probably exaggerates differences between layers. The slab's free faces can set its gap. The melt's height is fixed by an assumed volume for each oxide, which the added thickness mostly repeats.", "note": "This is one small glass. Its step scatters from glass to glass by 0.6 to 1.2 V, depending on the layer, so only the mean of many is a prediction. A state's shares are as our DFT code divides it among the atoms, and another division would give other shares.", "caution": "Some of these results are doubtful; see the notes after them.", "zero_of_the_shifts": "The blank only adds HfO₂ to HfO₂, which should shift nothing, yet its vacuum step lies 0.26 ± 0.05 V from that of the stack with no layer, for an unknown cause. So the zero of these shifts is unsure by about that much, and those from the blank were mostly more negative than the measured ones.", "threshold_shift_of_all_cells_V": {"mean": -0.592, "standard_error": 0.069, "cells": 128, "mean_from_the_stack_with_no_layer": -0.327}, "r2SCAN": {"vacuum_step_hafnia_less_silica_eV": -1.011, "slab_gap_eV": 4.151, "highest_filled_state_shares": {"O": 0.95, "Si": 0.0, "Hf": 0.05, "Dy": 0.0, "Nd": 0.0}, "lowest_empty_state_shares": {"O": 0.4, "Si": 0.0, "Hf": 0.6, "Dy": 0.0, "Nd": 0.0}, "threshold_shift_V": 0.013, "largest_force_left_eV_per_angstrom": 1.19, "dopants": {"Dy": {"effective_coordination_number": 5.14, "oxygen_bond_angstrom": 2.249, "share_of_its_oxygens_on_Si": 0.4, "share_of_its_oxygens_on_Hf": 0.55}, "Nd": {"effective_coordination_number": 5.38, "oxygen_bond_angstrom": 2.405, "share_of_its_oxygens_on_Si": 0.47, "share_of_its_oxygens_on_Hf": 0.41}}, "Si_O_Si_bridges": 42, "oxygens_on_one_Si": 12, "O_O_bonds": 0}, "structure_from_the_learned_potentials": {"cell_angstrom": [10.5, 10.5, 29.0], "elements": "O O Si Si Si Si O Si O O O Si O O O O O O O O Si Si Si Si O O O O O O O Si O O O O O O Si O Si O O O Si Si Si Si O O Si Si Si O O O Si O O O O O O Si Si Si O O O O O O Hf O O O Hf O Hf O O Hf Hf O Hf O O O O Hf O Hf Hf O O O O O O O O O O O O O O O O Hf O O Hf Hf O Hf O O O O Hf Hf Hf O Hf Hf Hf Hf O O O O O O Hf O O O O Hf Hf O O Hf Dy O O O Nd O Dy O Nd O Nd O Dy Nd Dy O O O O O", "tags": "01000011111001110101001001000010001001101101101111101111101100010011000011211122222122212221112211222121211111121222211212121221121122211211212111111111111111111111", "positions_angstrom": [[1.488, 1.186, 6.843], [6.795, 3.728, 9.761], [5.208, 3.607, 6.187], [2.001, 6.512, 8.408], [0.108, 1.765, 7.537], [2.524, 10.424, 6.617], [6.992, 9.399, 10.853], [8.798, 3.31, 13.257], [5.407, 0.939, 11.777], [3.336, 1.407, 9.763], [6.06, 1.868, 15.169], [10.142, 4.735, 7.837], [2.964, 9.984, 8.136], [8.91, 7.752, 9.938], [4.592, 9.574, 10.096], [7.648, 9.204, 14.326], [0.076, 7.246, 5.043], [2.089, 2.962, 19.479], [6.92, 10.474, 6.055], [4.908, 8.889, 12.553], [5.449, 0.636, 6.389], [6.545, 5.991, 6.328], [8.256, 4.105, 10.378], [3.738, 6.014, 6.052], [5.057, 3.62, 7.803], [8.177, 5.543, 11.105], [7.717, 6.801, 5.572], [5.443, 2.107, 5.71], [2.614, 6.814, 5.219], [1.752, 9.341, 5.685], [2.332, 7.052, 9.856], [5.653, 4.68, 8.866], [9.348, 0.839, 7.028], [1.266, 7.563, 7.411], [8.658, 7.564, 12.52], [9.539, 5.99, 7.016], [3.376, 6.123, 7.637], [2.632, 7.257, 12.429], [9.161, 6.791, 11.221], [9.103, 8.836, 6.158], [3.552, 8.308, 13.295], [0.657, 1.874, 9.12], [10.342, 3.314, 7.057], [1.048, 0.893, 11.475], [5.824, 3.363, 14.509], [9.23, 7.217, 5.972], [5.525, 9.885, 11.408], [8.966, 8.62, 13.678], [4.625, 4.856, 10.062], [9.24, 4.288, 9.114], [1.776, 1.844, 10.337], [4.172, 0.146, 9.014], [1.567, 7.374, 11.223], [7.264, 3.695, 13.751], [0.25, 6.417, 11.378], [1.021, 8.876, 11.09], [0.08, 10.099, 11.517], [7.96, 9.428, 8.252], [2.292, 3.06, 11.284], [9.379, 10.266, 10.44], [6.523, 4.466, 5.761], [3.907, 4.44, 5.624], [3.986, 0.092, 5.869], [8.248, 9.238, 9.847], [1.427, 7.761, 5.795], [8.323, 10.082, 6.826], [8.724, 3.114, 11.594], [1.683, 4.744, 15.628], [5.176, 6.732, 5.861], [1.083, 5.178, 8.448], [6.45, 5.825, 7.979], [5.37, 0.556, 8.009], [7.373, 2.106, 19.866], [5.644, 4.352, 15.768], [7.543, 4.3, 22.135], [9.381, 8.176, 20.07], [5.807, 9.844, 18.726], [9.087, 5.675, 20.213], [7.544, 8.081, 23.513], [0.549, 6.834, 21.932], [4.044, 4.305, 22.144], [5.794, 5.416, 22.418], [4.042, 8.083, 23.519], [9.784, 7.827, 14.887], [5.794, 0.172, 22.426], [0.544, 4.304, 22.144], [9.294, 1.535, 23.906], [5.711, 3.048, 20.245], [2.293, 1.539, 23.914], [4.044, 2.835, 23.537], [5.794, 1.537, 23.904], [0.618, 7.035, 19.781], [7.525, 7.24, 19.894], [4.247, 3.479, 18.128], [2.294, 9.232, 23.95], [2.294, 3.984, 23.957], [9.718, 3.645, 16.718], [4.08, 0.628, 18.34], [9.29, 3.98, 23.955], [0.547, 9.558, 22.134], [4.036, 1.586, 21.951], [5.836, 8.326, 20.214], [2.292, 6.789, 23.897], [2.287, 8.239, 20.059], [7.542, 1.582, 21.949], [9.382, 2.936, 19.631], [7.328, 0.855, 18.29], [5.878, 5.83, 19.728], [0.652, 0.584, 18.255], [5.673, 4.825, 17.728], [0.599, 8.534, 18.248], [4.032, 6.834, 21.933], [9.466, 9.717, 18.645], [0.546, 8.082, 23.518], [5.796, 9.228, 23.945], [2.294, 0.178, 22.431], [7.544, 9.554, 22.127], [2.708, 9.364, 16.554], [8.59, 6.211, 17.212], [4.042, 9.559, 22.134], [2.346, 9.734, 18.64], [0.544, 2.835, 23.538], [4.02, 2.09, 19.745], [9.295, 6.785, 23.886], [0.543, 1.776, 19.886], [9.294, 5.415, 22.418], [2.293, 5.422, 22.422], [4.021, 7.028, 19.848], [5.817, 0.543, 20.337], [5.797, 3.981, 23.956], [9.17, 10.075, 16.629], [2.292, 0.495, 20.315], [5.792, 6.788, 23.884], [0.546, 1.587, 21.951], [7.544, 2.833, 23.534], [2.379, 5.729, 20.271], [9.336, 0.43, 20.28], [9.292, 9.225, 23.944], [0.5, 5.639, 18.285], [9.138, 4.621, 18.379], [9.295, 0.172, 22.427], [4.07, 7.554, 14.628], [7.542, 6.828, 21.93], [4.305, 7.745, 16.579], [7.664, 8.156, 16.264], [2.683, 9.589, 13.758], [10.029, 9.765, 13.045], [6.001, 6.766, 16.918], [0.845, 10.056, 15.362], [3.723, 6.148, 17.874], [10.173, 5.59, 15.593], [2.168, 1.484, 15.095], [4.265, 0.393, 15.154], [5.625, 9.378, 16.544], [1.693, 3.286, 13.868], [9.344, 2.012, 14.06], [4.584, 2.984, 11.261], [8.23, 1.786, 16.201], [2.288, 4.471, 17.811], [4.546, 3.326, 13.479], [9.87, 4.483, 13.696], [7.594, 8.722, 18.413], [7.295, 3.677, 18.197], [4.129, 8.584, 18.502]]}, "structure_after_r2SCAN": {"cell_angstrom": [10.5, 10.5, 29.0], "elements": "O O Si Si Si Si O Si O O O Si O O O O O O O O Si Si Si Si O O O O O O O Si O O O O O O Si O Si O O O Si Si Si Si O O Si Si Si O O O Si O O O O O O Si Si Si O O O O O O Hf O O O Hf O Hf O O Hf Hf O Hf O O O O Hf O Hf Hf O O O O O O O O O O O O O O O O Hf O O Hf Hf O Hf O O O O Hf Hf Hf O Hf Hf Hf Hf O O O O O O Hf O O O O Hf Hf O O Hf Dy O O O Nd O Dy O Nd O Nd O Dy Nd Dy O O O O O", "tags": "01000011111001110101001001000010001001101101101111101111101100010011000011211122222122212221112211222121211111121222211212121221121122211211212111111111111111111111", "positions_angstrom": [[1.488, 1.186, 6.843], [6.79, 3.778, 9.774], [5.208, 3.607, 6.187], [2.001, 6.512, 8.408], [0.108, 1.765, 7.537], [2.524, 10.424, 6.617], [6.999, 9.426, 10.845], [8.95, 3.48, 13.135], [5.527, 1.1, 11.584], [3.321, 1.441, 9.731], [6.012, 2.236, 15.205], [10.142, 4.735, 7.837], [2.964, 9.984, 8.136], [8.924, 7.863, 9.975], [4.583, 9.622, 10.134], [7.627, 9.533, 13.982], [0.076, 7.246, 5.043], [2.028, 3.48, 19.102], [6.92, 10.474, 6.055], [4.959, 9.142, 12.587], [5.449, 0.636, 6.389], [6.545, 5.991, 6.328], [8.258, 4.172, 10.344], [3.738, 6.014, 6.052], [5.057, 3.62, 7.803], [8.22, 5.617, 11.058], [7.717, 6.801, 5.572], [5.443, 2.107, 5.71], [2.614, 6.814, 5.219], [1.752, 9.341, 5.685], [2.377, 7.104, 9.827], [5.653, 4.68, 8.866], [9.348, 0.839, 7.028], [1.266, 7.563, 7.411], [8.656, 7.574, 12.576], [9.539, 5.99, 7.016], [3.376, 6.123, 7.637], [2.504, 7.878, 12.285], [9.171, 6.885, 11.235], [9.103, 8.836, 6.158], [3.482, 8.812, 13.208], [0.661, 1.931, 9.098], [10.342, 3.314, 7.057], [1.047, 1.008, 11.422], [5.911, 3.63, 14.383], [9.23, 7.217, 5.972], [5.581, 10.024, 11.376], [8.948, 8.819, 13.526], [4.604, 4.903, 10.024], [9.22, 4.306, 9.08], [1.794, 1.934, 10.291], [4.172, 0.146, 9.014], [1.534, 7.669, 11.051], [7.448, 3.648, 13.742], [0.288, 6.65, 11.338], [0.938, 9.087, 10.634], [0.064, 10.25, 11.305], [7.96, 9.428, 8.252], [2.294, 3.165, 11.229], [9.294, 10.455, 10.342], [6.523, 4.466, 5.761], [3.907, 4.44, 5.624], [3.986, 0.092, 5.869], [8.233, 9.322, 9.836], [1.427, 7.761, 5.795], [8.323, 10.082, 6.826], [8.8, 3.18, 11.518], [1.61, 5.156, 15.316], [5.176, 6.732, 5.861], [1.083, 5.178, 8.448], [6.45, 5.825, 7.979], [5.37, 0.556, 8.009], [7.275, 2.627, 19.522], [5.863, 4.782, 15.455], [7.48, 4.836, 21.752], [9.274, 8.708, 19.696], [5.731, 10.321, 18.387], [9.174, 6.197, 19.929], [7.481, 8.617, 23.131], [0.486, 7.37, 21.549], [3.981, 4.841, 21.761], [5.731, 5.952, 22.035], [3.979, 8.62, 23.136], [9.644, 8.162, 14.866], [5.731, 0.708, 22.043], [0.481, 4.84, 21.761], [9.23, 2.071, 23.523], [5.596, 3.58, 19.848], [2.23, 2.076, 23.531], [3.98, 3.372, 23.155], [5.731, 2.073, 23.521], [0.494, 7.544, 19.399], [7.513, 7.688, 19.402], [4.204, 3.986, 17.683], [2.231, 9.768, 23.568], [2.23, 4.52, 23.574], [9.515, 4.2, 16.42], [3.996, 1.166, 17.851], [9.227, 4.516, 23.573], [0.483, 10.094, 21.751], [3.973, 2.122, 21.568], [5.83, 8.818, 19.8], [2.229, 7.325, 23.514], [2.156, 8.735, 19.731], [7.479, 2.118, 21.566], [9.304, 3.448, 19.384], [7.362, 1.329, 17.993], [5.775, 6.32, 19.388], [0.545, 1.108, 17.903], [5.664, 5.334, 17.408], [0.478, 9.051, 17.912], [3.969, 7.37, 21.55], [9.348, 10.264, 18.287], [0.482, 8.618, 23.136], [5.733, 9.764, 23.563], [2.231, 0.714, 22.048], [7.481, 10.091, 21.744], [2.525, 9.838, 16.29], [8.148, 6.803, 17.526], [3.979, 10.095, 21.751], [2.191, 10.215, 18.318], [0.48, 3.371, 23.155], [3.948, 2.588, 19.33], [9.232, 7.321, 23.503], [0.484, 2.288, 19.527], [9.231, 5.952, 22.035], [2.23, 5.958, 22.04], [3.921, 7.536, 19.5], [5.682, 1.09, 19.931], [5.734, 4.518, 23.574], [9.12, 10.633, 16.253], [2.252, 1.037, 19.928], [5.729, 7.324, 23.501], [0.482, 2.123, 21.568], [7.48, 3.369, 23.151], [2.27, 6.232, 19.868], [9.303, 0.946, 19.93], [9.229, 9.761, 23.561], [0.356, 6.186, 17.77], [9.059, 5.09, 18.171], [9.232, 0.708, 22.044], [3.725, 7.813, 14.459], [7.479, 7.364, 21.547], [4.121, 8.249, 16.304], [7.459, 8.614, 15.969], [2.809, 10.208, 13.666], [10.129, 9.801, 12.845], [5.813, 7.221, 16.476], [0.685, 10.641, 15.036], [3.614, 6.67, 17.564], [10.182, 5.987, 15.391], [1.976, 2.035, 15.052], [4.028, 1.057, 15.367], [5.49, 9.829, 16.231], [1.479, 3.622, 13.61], [9.764, 2.304, 13.906], [4.586, 3.042, 11.191], [8.22, 2.258, 15.98], [2.232, 4.99, 17.495], [4.67, 3.55, 13.348], [9.854, 4.808, 13.48], [7.503, 9.285, 18.032], [7.243, 4.112, 17.923], [4.007, 9.135, 18.234]]}, "notes_on_the_results": {"known_limit": "Where our DFT code holds a lanthanide's 4f shell in the core, it uses pslibrary's PAW files with an added f projector. That projector was set by agreement with VASP, so a repeat in VASP isn't wholly independent. "}, "run_times": ["melt and quench of 2 cells with the learned potential PET-MAD, 64 runs (164 atoms): 3,372 to 6,911 s each on 4 vCPUs (AMD EPYC).", "r²SCAN relaxation in our DFT code, 128 runs (164 atoms): 130 to 1,704 s each on 16 vCPUs (AMD EPYC, Intel Xeon).", "HSE06 single point in our DFT code, 4 runs (164 atoms): 450 to 790 s each on 16 vCPUs (AMD EPYC)."]}